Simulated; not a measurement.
{"formula": "LuCuSb2", "space_group": "P4/nmm", "property": "orbital make-up of the electronic states", "method": {"name": "r²SCAN, with Löwdin's projections of the states", "program": "our DFT code", "known_error": "In our tests on 61 crystals, our DFT code and VASP agreed within 0.05 eV on a centre and 1 point on a share nine times in ten, but another choice of orbitals often changes a share by 10 to 60% of itself, and typically moves a centre by 0.1 eV, or by 0.3 for an early metal's d and 0.7 for a metal's p."}, "notes": ["Our DFT code projects the states on free atoms' orbitals, made orthogonal by Löwdin's method, and our own script averages over energy, so counts and shares are approximate.", "A shell's centre is the mean energy of the middle 80% of its filled states, over all its element's atoms, and its marks are the means around their 10% and 90% points. Its count includes its share of the bonds, so a formally empty shell has one too.", "Energies are from the Fermi level, and states are counted down to −12 eV, or −17 for Lu 5d, Sb 5s and Sb 5p. A shell may have gaps between its marks, so its centre is a mean and needn't be a level. Weight in a distant band can pull a mark far out, and the centre too.", "Densities of states are of both spins, and are converged to about 5%, except beside narrow peaks and in dips. Those at the Fermi level are averaged over about 0.1 eV, so beside a steep edge they take in its tail.", "The rest of the states lies in shells that aren't named, such as most elements' outer s, or in no orbital, as between the atoms. Most metals' empty p shells aren't projected on, so their neighbours' counts and shares take in part of that weight.", "The d shell of Lu is wide enough to take in part of the neighbours' states, so its weight in the filled states and at the Fermi level can be too high.", "r²SCAN puts Lu's filled 4f levels too high, so their centre is too shallow.", "These states are calculated without spin–orbit coupling, which would split Lu 4f and Sb 5p."], "values": {"filled_shells": {"Lu 5d": {"electrons_per_atom": 2.3, "centre_eV": -3.27, "lower_mark_eV": null, "upper_mark_eV": -0.7}, "Lu 4f": {"electrons_per_atom": 14.0, "centre_eV": -5.7, "lower_mark_eV": -5.7, "upper_mark_eV": -5.6}, "Cu 3d": {"electrons_per_atom": 9.8, "centre_eV": -3.3, "lower_mark_eV": -4.3, "upper_mark_eV": -2.2}, "Sb 5s": {"electrons_per_atom": 1.6, "centre_eV": -9.8, "lower_mark_eV": -11.8, "upper_mark_eV": -4.5}, "Sb 5p": {"electrons_per_atom": 3.6, "centre_eV": -3.45, "lower_mark_eV": -6.6, "upper_mark_eV": -0.9}}, "states_at_the_fermi_level_per_eV_per_atom": 0.28, "mean_states_per_eV_per_atom_in_ranges_from_the_fermi_level": {"−1.5 to 0 eV": 0.42, "−0.3 to 0 eV": 0.29, "0 to 0.3 eV": 0.23, "0 to 1.5 eV": 0.22}, "shares_at_the_fermi_level_percent": {"Sb 5p": 61, "Lu 5d": 20, "Cu 3d": 8, "Sb 5s": 5, "the rest": 6}, "states_at_the_fermi_level_per_eV_per_atom_of_its_element": {"Lu 5d": 0.22, "Lu 4f": 0.002, "Cu 3d": 0.091, "Sb 5s": 0.027, "Sb 5p": 0.35}}, "structure": {"origin_choice": 2, "cell": {"a": 4.222, "c": 9.873}, "sites": [["Lu", "2c", 0.25, 0.25, 0.2533], ["Cu", "2a", 0.75, 0.25, 0], ["Sb", "2b", 0.75, 0.25, 0.5], ["Sb", "2c", 0.25, 0.25, 0.8372]], "relaxed_in": "r²SCAN", "starting_structure": "a calculated one from the Materials Project"}, "ground_state": {"method": "r²SCAN", "program": "our DFT code", "energy_above_hull_meV_per_atom": 37, "magnetic_order": "none"}, "notes_on_the_results": {"notes": ["Part of Lu 5d lies far down, among the s bands, which pull its lower mark down to −9.4 eV, so that isn't given as a value.", "Within 1.5 eV of the Fermi level the density of states, per eV and atom and averaged over about 0.1 eV, is highest (0.59) at −0.95 eV. Within 1.5 eV of the Fermi level it is lowest (0.12) at +0.40 eV."]}, "run_times": {"this_property": ["Our DFT code, r²SCAN single point with density of states (8 atoms, 324 k-points, 1,792-point k-mesh for the density of states): 18 s on 16 vCPUs (AMD EPYC)."]}}